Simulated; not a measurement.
{"formula": "DyMoO4Br", "space_group": "P-1", "property": "relaxed structure and formation energy", "method": {"name": "r²SCAN", "program": "our DFT code", "known_error": "On compounds of trivalent lanthanides with 4f in the core in our tests, it missed measured volumes by 1.5% and five formation enthalpies by 0.1 eV per atom on average. Its competing phases and elements may have used any of our builds. Put on one zero, their energies agreed within 0.13 meV per atom in nine of ten, but about one magnetic run in fifty ended in another state."}, "notes": ["The hull is built from a list of measured and predicted phases of these elements, in the same method. Most of those were relaxed by a learned potential and then loosely by DFT, which in a few left the potential's cell as it was.", "A label such as Dy1 counts that element's sites, in the structure's order.", "Dy is calculated as trivalent, with its 4f electrons held in the core, so their moment and levels are left out. Its PAW file is pslibrary's, regenerated with an added f projector that was set by agreement with VASP.", "Holding 4f in the core leaves false steps in formation energy from one lanthanide to the next. In our tests against measurement, and relative to La₂O₃, the sesquioxides in plain r²SCAN are bound too weakly by 0.4 eV for each Pr, 0.25 for Nd and 0.1 for Sm, and too strongly by up to 0.1 for Tb to Er and 0.2 for Tm. Gd's and Lu's, with 4f in the valence, are 0.15 and 0.2 too weak on that scale. The steps are smaller in alloys. The energy above the hull mostly cancels these steps. A frozen 4f shell overstates the lanthanides' contraction. In our r²SCAN tests against measured cells, insulators' volumes were typically 2% too large with Pr or Nd and 1 to 2% too small with Dy to Tm, against 0.5% too large with Y, La or Lu.", "The gap in r²SCAN is usually too narrow, but the 4f levels that are left out, above all Pr's and Tb's, can really lie inside a wide gap, and make the real one narrower still."], "caution": "Some of these results are doubtful; see the notes after them.", "structure": {"cell": {"a": 6.895, "b": 7.209, "c": 10.859, "alpha": 103.78, "beta": 107.73, "gamma": 94.25}, "sites": [["Dy", "2i", 0.1171, 0.3406, 0.2334], ["Dy", "2i", 0.157, 0.1112, 0.7321], ["Mo", "2i", 0.2279, 0.8151, 0.1335], ["Mo", "2i", 0.2723, 0.5898, 0.6269], ["O", "2i", 0.0956, 0.0127, 0.1814], ["O", "2i", 0.134, 0.639, 0.1997], ["O", "2i", 0.1563, 0.7855, 0.702], ["O", "2i", 0.1611, 0.7326, 0.9589], ["O", "2i", 0.1679, 0.5065, 0.4503], ["O", "2i", 0.2246, 0.4043, 0.6983], ["O", "2i", 0.462, 0.3462, 0.3311], ["O", "2i", 0.5046, 0.1205, 0.7946], ["Br", "2i", 0.2391, 0.0005, 0.4799], ["Br", "2i", 0.3136, 0.284, 0.0195]], "relaxed_in": "r²SCAN", "before_relaxation": {"source": "a calculated one from the Materials Project", "space_group": "P-1", "cell": {"a": 6.932, "b": 7.287, "c": 11.061, "alpha": 105.48, "beta": 107.32, "gamma": 92.97}, "sites": [["Dy", "2i", 0.1089, 0.3472, 0.2314], ["Dy", "2i", 0.1455, 0.121, 0.7307], ["Mo", "2i", 0.2327, 0.813, 0.1339], ["Mo", "2i", 0.274, 0.5922, 0.6293], ["O", "2i", 0.1048, 0.0201, 0.182], ["O", "2i", 0.1227, 0.6475, 0.2012], ["O", "2i", 0.1562, 0.7961, 0.7027], ["O", "2i", 0.1682, 0.7264, 0.9585], ["O", "2i", 0.1728, 0.5059, 0.4522], ["O", "2i", 0.2099, 0.415, 0.7017], ["O", "2i", 0.4576, 0.3546, 0.326], ["O", "2i", 0.4982, 0.1336, 0.7934], ["Br", "2i", 0.2404, 0.0112, 0.4826], ["Br", "2i", 0.306, 0.2835, 0.0191]]}}, "values": {"formation_energy_eV_per_atom": -2.655, "energy_above_hull_meV_per_atom": 0, "band_gap_eV": 2.2, "gap_is_direct": false, "least_direct_gap_eV": 2.47, "density_g_per_cm3": 5.42, "volume_Å3_per_atom": 17.61, "magnetic_order_without_4f_moments": "none", "dimensions_of_bonding": 3, "is_polar": false, "nearest_neighbours_Å": {"Mo–O": 1.74, "Dy–O": 2.27, "Dy–Br": 2.89}, "neighbours": {"Dy1": "6 O (1 at 2.27, 4 at 2.28 and 1 at 2.39 Å) and 1 Br at 2.99 Å [1 more Br at 3.99 Å]", "Dy2": "5 O (4 at 2.27 to 2.42 and 1 at 2.94 Å) and 3 Br (2 at 2.89 and 1 at 2.90 Å)", "Mo1 and Mo2": "4 O at 1.74 to 1.82 Å [MoO₄ tetrahedron, angles 102 to 114°]", "O1 and O3": "1 Mo at 1.81 to 1.82 Å and 2 Dy at 2.28 to 2.42 Å", "O2": "1 Mo at 1.77 Å and 2 Dy at 2.27 and 2.94 Å", "O4, O5, O6, O7 and O8": "1 Mo at 1.74 to 1.76 Å and 1 Dy at 2.27 to 2.28 Å", "Br1": "2 Dy at 2.89 and 2.90 Å (107° apart)", "Br2": "2 Dy at 2.89 and 2.99 Å (133° apart)"}, "shortest_distances_of_other_pairs_Å": {"Dy–Mo": 3.41, "Dy–Dy": 3.8, "Mo–Mo": 3.83}, "lowest_mixture_of_other_formulas": [{"formula": "Dy2Mo3O12", "space_group": "C2/c", "share_of_atoms": 0.809, "formation_energy_eV_per_atom": -2.746, "structure_is_from": "the Materials Project"}, {"formula": "DyBr3", "space_group": "C2/m", "share_of_atoms": 0.191, "formation_energy_eV_per_atom": -2.159, "structure_is_by_analogy": true}], "energy_above_that_mixture_meV_per_atom": -21}, "notes_on_the_results": {"notes": ["DFT reaches this structure both by itself and after a learned potential has taken the relaxation's first steps. No distortion of lower symmetry was looked for, except any that an order of spins or orbitals brings, so the crystal may be unstable against one.", "Through its 6 O and 1 Br, Dy1 shares an edge with 1 Dy, and corners with 2 Dy and 6 Mo. Through its 5 O and 3 Br, Dy2 shares edges with 2 Dy and 1 Mo, and corners with 2 Dy and 3 Mo. Through its 4 O, Mo1 shares an edge with 1 Dy, and corners with 4 Dy. Through its 4 O, Mo2 shares corners with 5 Dy.", "The formation energy is relative to hcp Dy (taken without spin, though weak 5d moments would lower that metal by about 20 meV per atom in r²SCAN with 4f frozen), bcc Mo, O₂ molecules and solid Br₂.", "Learned potentials relaxed some other structures of this formula and put them higher, and DFT didn't calculate them, so one may still be lower.", "No moments survive from a start with parallel spins.", "The band gap is indirect, from the zone-boundary point k = (0, 0.5, −0.5) to the zone-boundary point k = (0.5, 0, −0.5). The least direct gap lies at the zone-boundary point k = (0, 0.5, −0.5). Here k is in the reciprocal axes of the conventional cell."]}, "run_times": {"relaxation_and_ground_state": ["The learned potential PET-OMat, first guess at the structure, which DFT may not use (28 atoms): 13 s on 4 vCPUs (AMD EPYC).", "Our DFT code, r²SCAN single point, 3 runs (28 atoms): from 15 s (24 k-points, spin-polarised) to 22 s (84 k-points) on 16 vCPUs (AMD EPYC), summing to 53 s.", "Our DFT code, r²SCAN relaxation, 2 runs (28 atoms): 15 s (18 k-points, 7 steps) and 29 s (24 k-points, 8 steps) on 16 vCPUs (AMD EPYC).", "Our DFT code, r²SCAN single point with band energies, 3 runs (28 atoms, 24 k-points): from 19 s (bands at 15 k-points) to 28 s (bands at 108 k-points) on 16 vCPUs (AMD EPYC), summing to 68 s.", "Together these used 45 vCPU-minutes."]}}